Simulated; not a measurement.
{"formula": "Na2Bi(CO3)(PO4)", "space_group": "P2_1/m", "property": "electric field gradients and quadrupole couplings", "method": {"name": "r²SCAN", "program": "dft", "known_error": "In our tests on 74 crystals, 83 quadrupole couplings of various elements lay typically 10% from the measured ones, and within 25% four times in five, though small ones can be far off."}, "notes": ["The gradients are for atoms at rest. Vzz is the tensor's principal value of largest size. A coupling is the size of eQVzz/h, for the isotope's tabulated quadrupole moment Q (Stone, IAEA, INDC(NDS)-0833, 2021, and for Bi arXiv:2503.19488). A site's number counts its element's sites in the structure's order. The gradients are calculated with harder PAW data than usual, which can change the gradients at elements other than Bi by about a tenth.", "Spin–orbit coupling is left out, which can move the gradients at and beside Bi. In our tests it moved some heavy elements' by next to nothing, and Bi's in Bi₂Se₃ by over half.", "The remaining notes are on the crystal's structure and ground state.", "With spin–orbit coupling a gap in r²SCAN is usually too narrow, so it needn't be nearer the real one than the gap without."], "caution": "Some of these results are doubtful; see the notes after them.", "values": {"sites": {"Na": {"Vzz_1e21_V_per_m2": -0.68, "asymmetry": 0.47, "isotope": "23Na", "quadrupole_coupling_size_MHz": 1.71, "highest_NQR_line_MHz": 0.884}, "Bi": {"Vzz_1e21_V_per_m2": -22.7, "asymmetry": 0.03, "Vzz_axis": "towards a neighbouring O", "isotope": "209Bi", "quadrupole_coupling_size_MHz": 231, "highest_NQR_line_MHz": 38.6}, "C": {"Vzz_1e21_V_per_m2": 4.02, "asymmetry": 0.47}, "P": {"Vzz_1e21_V_per_m2": -2.37, "asymmetry": 0.47}, "O1": {"Vzz_1e21_V_per_m2": 11.5, "asymmetry": 0.1, "isotope": "17O", "quadrupole_coupling_size_MHz": 7.12, "highest_NQR_line_MHz": 2.13}, "O2": {"Vzz_1e21_V_per_m2": -13.2, "asymmetry": 0.65, "isotope": "17O", "quadrupole_coupling_size_MHz": 8.17, "highest_NQR_line_MHz": 2.29}, "O3": {"Vzz_1e21_V_per_m2": 7.52, "asymmetry": 0.02, "isotope": "17O", "quadrupole_coupling_size_MHz": 4.66, "highest_NQR_line_MHz": 1.4}, "O4": {"Vzz_1e21_V_per_m2": 11.2, "asymmetry": 0.42, "isotope": "17O", "quadrupole_coupling_size_MHz": 6.91, "highest_NQR_line_MHz": 2.01}, "O5": {"Vzz_1e21_V_per_m2": 7.3, "asymmetry": 0.94, "isotope": "17O", "quadrupole_coupling_size_MHz": 4.52, "highest_NQR_line_MHz": 1.21}, "O6": {"Vzz_1e21_V_per_m2": 8.55, "asymmetry": 0.41, "isotope": "17O", "quadrupole_coupling_size_MHz": 5.29, "highest_NQR_line_MHz": 1.54}}}, "structure": {"cell": {"a": 5.303, "b": 6.898, "c": 9.351, "beta": 90.54}, "sites": [["Na", "4f", 0.2607, 0.012, 0.2087], ["Bi", "2e", 0.1958, 0.25, 0.6107], ["C", "2e", 0.2386, 0.25, 0.9035], ["P", "2e", 0.7375, 0.25, 0.3958], ["O", "2e", 0.0241, 0.25, 0.8314], ["O", "2e", 0.2484, 0.25, 0.0361], ["O", "2e", 0.4604, 0.25, 0.3536], ["O", "2e", 0.4392, 0.25, 0.8225], ["O", "2e", 0.7616, 0.25, 0.5636], ["O", "4f", 0.1187, 0.5712, 0.6608]], "relaxed_in": "r²SCAN", "starting_structure": "a calculated one from the Materials Project"}, "ground_state": {"method": "r²SCAN", "program": "dft", "energy_above_hull_meV_per_atom": 12, "magnetic_order": "none"}, "notes_on_the_results": {"notes": ["By Löwdin's projections, Bi's p orbital along the axis of Vzz holds 0.56 electrons, and the two across it 0.48 each on average. These counts move charge from anions to cations, so they compare only between sites with like neighbours, and to about 0.03 electron. In our tests an imbalance of under 0.2 electron followed the gradient poorly.", "Where the asymmetry is near 1, Vzz's sign and axis say little.", "The remaining notes are on the crystal's structure and ground state.", "Without spin–orbit coupling, a wide gap in r²SCAN of an oxide of Bi is typically within about 10% of the measured edge of absorption."]}, "run_times": {"this_property": ["r²SCAN single point with electric field gradients (24 atoms, 120 k-points, 800 eV cutoff): 37 s on 16 vCPUs (Intel Xeon).", "r²SCAN single point (24 atoms, 120 k-points): 10 s on 16 vCPUs (AMD EPYC).", "Together these used 13 vCPU-minutes."]}}